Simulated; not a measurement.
{"formula": "PrRh3C", "space_group": "Pm-3m", "property": "Bader charges", "method": {"name": "r²SCAN, with Bader's analysis of the density", "program": "our DFT code", "known_error": "In our tests on ten compounds of lanthanides with 4f in the core, our DFT code's charge on the lanthanide was 0.03 to 0.08 e higher than VASP's, and no other element's differed by more."}, "notes": ["A Bader charge is not an oxidation state: in a salt it's usually smaller, and in an alloy it also counts how the atoms share the space.", "Our own script averages the atoms' charges, and gives any maximum of the density on a bond between two like atoms of a non-metal or metalloid to those atoms.", "Electrons between the atoms, as in an electride, count as an atom's unless the density has a maximum there.", "The remaining notes are on the crystal's structure and ground state.", "Pr is calculated as trivalent, with its 4f electrons held in the core, so their moment and levels are left out. Its PAW file is pslibrary's, regenerated with an added f projector that was set by agreement with VASP."], "structure": {"cell": {"a": 4.219}, "sites": [["Pr", "1a", 0, 0, 0], ["Rh", "3c", 0, 0.5, 0.5], ["C", "1b", 0.5, 0.5, 0.5]], "relaxed_in": "r²SCAN", "starting_structure": "a calculated one from the Materials Project"}, "values": {"mean_charges_e": {"Pr": 1.56, "Rh": -0.25, "C": -0.81}, "mean_basin_volumes_Å3": {"Pr": 16.9, "Rh": 16.7, "C": 8.2}}, "ground_state": {"method": "r²SCAN", "program": "our DFT code", "energy_above_hull_meV_per_atom": 12, "magnetic_order_without_4f_moments": "none"}, "run_times": {"this_property": ["Our DFT code, r²SCAN single point with Bader charges (5 atoms, 1,372 k-points): 12 s on 4 vCPUs (AMD EPYC)."]}}